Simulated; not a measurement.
{"formula": "K4Pu3TiSe8", "space_group": "R-3m", "property": "electric field gradients and quadrupole couplings", "method": {"name": "r²SCAN+rVV10", "program": "dft", "known_error": "In our tests on 74 crystals, none a known magnet or with a U, 83 quadrupole couplings lay typically 10% from the measured ones, but small ones can be far off, and in four salts with nearly degenerate d orbitals Fe's Mössbauer splittings were mostly 1.6 to 3 times too large."}, "notes": ["The gradients are for atoms at rest. Vzz is the tensor's principal value of largest size. A coupling is the size of eQVzz/h, for the isotope's tabulated quadrupole moment Q (Stone, IAEA, INDC(NDS)-0833, 2021). A site's number counts its element's sites in the structure's order.", "Spin–orbit coupling is left out, which can move the gradients at and beside Pu. In our tests it moved some heavy elements' by next to nothing, and Bi's in Bi₂Se₃ by over half.", "The gradients are those of the magnetic state, whose order, uneven filling of the orbitals or slight distortion can give a site a gradient or an asymmetry that the structure's symmetry forbids. Where it makes a site's atoms differ, the largest is given. An NQR line leaves out the hyperfine field of that order, which would split it.", "The remaining notes are on the crystal's structure and ground state.", "A partly filled 5f shell has several states in r²SCAN, and a calculation can end in one that is up to 0.1 eV per atom above the lowest, with another gap and another ranking of the magnetic orders.", "r²SCAN puts the filled 5f levels of plutonium too high and the empty ones too low, so the real gap may be much wider than r²SCAN's.", "With spin–orbit coupling a gap in r²SCAN+rVV10 is usually too narrow, so it needn't be nearer the real one than the gap without.", "r²SCAN+rVV10 can choose the wrong magnetic order, or give one to a crystal that really has none."], "caution": "The crystal's structure or ground state is in some doubt; see the notes after the results.", "values": {"sites": {"K1": {"Vzz_1e21_V_per_m2": -1.06, "asymmetry": 0.0, "isotope": "39K", "quadrupole_coupling_size_MHz": 1.54, "highest_NQR_line_MHz": 0.772}, "K2": {"Vzz_1e21_V_per_m2": -1.59, "asymmetry": 0.49, "isotope": "39K", "quadrupole_coupling_size_MHz": 2.32, "highest_NQR_line_MHz": 1.2}, "Pu": {"Vzz_1e21_V_per_m2": null}, "Ti": {"Vzz_1e21_V_per_m2": -7.5, "asymmetry": 0.0, "Vzz_axis": "along c", "isotope": "49Ti", "quadrupole_coupling_size_MHz": 44.8, "highest_NQR_line_MHz": 9.6}, "Se1": {"Vzz_1e21_V_per_m2": 1.56, "asymmetry": 0.0}, "Se2": {"Vzz_1e21_V_per_m2": 7.8, "asymmetry": 0.08}}}, "structure": {"cell": {"a": 8.379, "c": 22.554}, "sites": [["K", "3a", 0, 0, 0], ["K", "9e", 0.5, 0, 0], ["Pu", "9d", 0.5, 0, 0.5], ["Ti", "3b", 0, 0, 0.5], ["Se", "6c", 0, 0, 0.2384], ["Se", "18h", 0.1562, 0.8438, 0.5671]], "relaxed_in": "r²SCAN+rVV10", "starting_structure": "a calculated one from the Alexandria database"}, "ground_state": {"method": "r²SCAN+rVV10", "program": "dft", "energy_above_hull_meV_per_atom": 26, "magnetic_order": "ferromagnetic", "kind_of_order_is_decided_in_this_method": false}, "notes_on_the_results": {"notes": ["In 10²¹ V/m², Vzz comes out as −7.89 (asymmetry 0.26) at Pu. That isn't given as a value, since the f shell may be partly filled, and this calculation can't be relied on for which of its orbitals are filled.", "The remaining notes are on the crystal's structure and ground state.", "The ground state's moments on plutonium are the spins alone, without the orbital moments that spin–orbit coupling brings. The real moments on plutonium, and their order, may be quite different, or they may vanish.", "The magnetic order is undecided, since the runs disagree on how the lowest states rank.", "The magnetic order is in doubt, since the runs that ranked the orders may have filled the orbitals differently."]}, "run_times": {"this_property": ["r²SCAN+rVV10 single point with electric field gradients (16 atoms, 8×8×8 k-mesh, spin-polarised): 4.5 min on 16 vCPUs (Intel Xeon)."]}}